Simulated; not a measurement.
{"formula": "Sr2Mg12Au7", "space_group": "P-6", "property": "Bader charges", "method": {"name": "r²SCAN, with Bader's analysis of the density", "program": "our DFT code", "known_error": "In our tests on over 100 crystals, our DFT code's and VASP's mean charges of an element differed by 0.01 e in the median, and by about 0.3 e at most, in perchlorates, where our DFT code's match a calculation with all the electrons."}, "notes": ["Sites are numbered by element in the order of the structure's list, and are given only where an element's atoms differ by 0.05 e or more.", "A Bader charge is not an oxidation state: in a salt it's usually smaller, and in an alloy it also counts how the atoms share the space.", "Our own script averages the atoms' charges, and gives any maximum of the density on a bond between two like atoms of a non-metal or metalloid to those atoms.", "Electrons between the atoms, as in an electride, count as an atom's unless the density has a maximum there.", "The values leave out spin–orbit coupling."], "structure": {"cell": {"a": 11.094, "c": 4.256}, "sites": [["Sr", "1a", 0, 0, 0], ["Sr", "1d", "1/3", "2/3", 0.5], ["Mg", "3j", 0.1009, 0.3865, 0], ["Mg", "3j", 0.3898, 0.2119, 0], ["Mg", "3k", 0.0501, 0.7627, 0.5], ["Mg", "3k", 0.5427, 0.1145, 0.5], ["Au", "1e", "2/3", "1/3", 0], ["Au", "3j", 0.0736, 0.6177, 0], ["Au", "3k", 0.2552, 0.0417, 0.5]], "relaxed_in": "r²SCAN", "starting_structure": "a calculated one from the Alexandria database"}, "values": {"mean_charges_e": {"Sr": 1.39, "Mg": 1.48, "Au": -2.93}, "charges_of_unlike_sites_e": {"Au1": -2.81, "Au2": -2.86, "Au3": -3.04}, "mean_basin_volumes_Å3": {"Sr": 20.3, "Mg": 7.5, "Au": 46.2}}, "ground_state": {"method": "r²SCAN", "program": "our DFT code", "energy_above_hull_meV_per_atom": 0, "magnetic_order": "none"}, "run_times": {"this_property": ["Our DFT code, r²SCAN single point with Bader charges (21 atoms, 300 k-points): 17 s on 16 vCPUs (AMD EPYC)."]}}